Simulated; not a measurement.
{"formula": "Eu2Sn2O7", "space_group": "Fd-3m", "property": "electronic permittivity and Born charges", "method": {"name": "HSE06 perturbation theory, with the ions held, on the structure from r²SCAN, in its magnetic order", "program": "dft", "known_error": "In our tests of HSE06 on 15 magnetic insulators, beside four in which it gave no value or didn't finish, the electronic permittivity was typically 6% from the measured one, and no crystal's mean error was much over 10%, except in two compounds of Eu, whose values were 20 and 51% too high."}, "notes": ["The indices and the reflectance, at normal incidence, hold well below the gap and above the vibrations, and the polarisability is by Clausius and Mossotti's relation.", "Tensors have x along a and y in the plane of a and b, and a Born tensor is that of the atom at its site's listed position, with a row for each direction of the field. An element's sites are numbered in the structure's order.", "The structure's stability wasn't tested in HSE06.", "The values leave out spin–orbit coupling.", "The remaining notes are on the crystal's structure and ground state.", "r²SCAN puts Eu's filled 4f levels too high, which narrows the gap of a compound of divalent Eu or closes it, and its volume can be 5% too small. It also binds trivalent Eu too weakly, by about 0.6 eV for each Eu atom beyond its usual error, in our test against measurement.", "Beside the open 4f shell of trivalent Ce, Eu or Yb, the gap in r²SCAN usually opens at the 4f levels, and was 4 to 8 times too narrow in our tests on five oxides.", "r²SCAN can choose the wrong magnetic order, or give one to a crystal that really has none."], "caution": "Some of these results are doubtful; see the notes after them.", "values": {"electronic_permittivity": 4.02, "refractive_index": 2.01, "principal_refractive_indices": [2.006, 2.006, 2.006], "birefringence": 0.0, "reflectance_below_the_gap": 0.112, "electronic_polarisability_Å3_per_formula_unit": 17.4, "electronic_permittivity_tensor": [[4.02, 0, 0], [0, 4.02, 0], [0, 0, 4.02]], "born_charges_e": [{"site": "Eu", "mean": 3.87, "tensor": [[3.87, 0.13, 0.13], [0.13, 3.87, 0.13], [0.13, 0.13, 3.87]]}, {"site": "Sn", "mean": 4.21, "tensor": [[4.21, -0.26, -0.26], [-0.26, 4.21, -0.26], [-0.26, -0.26, 4.21]]}, {"site": "O1", "mean": -2.61}, {"site": "O2", "mean": -2.26, "tensor": [[-2.19, 0, 0], [0, -2.29, -0.3], [0, -0.3, -2.29]]}]}, "structure": {"origin_choice": 2, "cell": {"a": 10.507}, "sites": [["Eu", "16c", 0, 0, 0], ["Sn", "16d", 0.5, 0.5, 0.5], ["O", "8a", 0.125, 0.125, 0.125], ["O", "48f", 0.4153, 0.125, 0.125]], "relaxed_in": "r²SCAN", "starting_structure": "a calculated one from the Materials Project"}, "ground_state": {"method": "r²SCAN", "program": "dft", "energy_above_hull_meV_per_atom": 0, "magnetic_order": "ferromagnetic"}, "notes_on_the_results": {"notes": ["Where the gap without exact exchange is narrow or closed, as it is here, HSE06's electronic permittivity can be far off.", "The remaining notes are on the crystal's structure and ground state.", "Its Eu has a moment of about 6 μB, which marks it as trivalent, or nearly so. The real trivalent ion has no moment in its ground state, since its orbital moment, which is left out here, cancels its spin. r²SCAN also puts its one empty majority-spin 4f level at or just above the Fermi level, which closes any real gap or makes it far too narrow."]}, "run_times": {"this_property": ["HSE06 single point (22 atoms, 3×3×3 k-mesh, spin-polarised): 29 s on 16 vCPUs (AMD EPYC).", "HSE06 DFPT permittivity and Born charges with their ground state (22 atoms, 3×3×3 k-mesh, further k-points of its own for the field's response, spin-polarised): 2.9 min on 32 vCPUs (AMD EPYC).", "Together these used 1.7 vCPU-hours."]}}